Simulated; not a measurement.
{"formula": "Ca2Pd7Al12", "space_group": "P-6", "property": "optical response and colour of a metal", "method": {"name": "r²SCAN", "program": "dft", "known_error": "In our tests on 21 metals, its reflectance near 633 nm missed the measured one by 4 percentage points in the median, but by 19 to 28 in copper, TiN and AuAl₂, and in an earlier test by 38 in VN."}, "notes": ["The spectrum is that of independent particles, without local fields or spin–orbit coupling. The free electrons' damping isn't calculated, but taken as 0.1 eV. The transitions between bands are smeared by 0.1 eV, and their lifetimes, which would smooth peaks and dips, are left out.", "A reflectance is a flat surface's at normal incidence, and the colour is that of its mirror reflection in daylight. They and ε are means over polarisations. The film is free-standing and has that mean ε, and the sunlight is AM1.5G. The sphere is far smaller than the wavelength, and a value for a range is a mean over photon energy. The dip is the lowest clear local minimum from 390 to 750 nm, and its place is only rough.", "The lowest plasmon is taken as the first energy at which ε₁ rises through zero with an ε₂ under 2, or under 5 if that zero is sharp. The strongest peak of energy loss can lie far higher. Over 8 eV ε₁ often grazes zero, so the plasmon can be many eV wide, and another zero could have counted. Its energy hasn't been tested against measurement."], "structure": {"cell": {"a": 9.879, "c": 4.183}, "sites": [["Ca", "1a", 0, 0, 0], ["Ca", "1d", "1/3", "2/3", 0.5], ["Pd", "1e", "2/3", "1/3", 0], ["Pd", "3j", 0.0151, 0.4615, 0], ["Pd", "3k", 0.2482, 0.2435, 0.5], ["Al", "3j", 0.1578, 0.7694, 0], ["Al", "3j", 0.3749, 0.206, 0], ["Al", "3k", 0.0133, 0.2808, 0.5], ["Al", "3k", 0.5468, 0.412, 0.5]], "relaxed_in": "r²SCAN", "starting_structure": "a calculated one from the Alexandria database"}, "values": {"unscreened_plasma_energy_of_free_electrons_eV": 3.86, "least_unscreened_plasma_energy_over_polarisations_eV": 2.71, "polarisation_of_plasmon_and_onset": "along c", "lowest_plasmon_eV": 15.46, "interband_onset_eV": null, "reflectance_percent": {"450 nm": 48, "550 nm": 54, "633 nm": 58, "650 nm": 59}, "permittivity_at_633_nm": {"ε1": -3.3, "ε2": 18}, "dip_in_reflectance": {"wavelength_nm": 460, "reflectance_percent": 48}, "interband_ε2": {"0.5 eV": 80, "0.75 eV": 42, "1 eV": 34, "1.25 eV": 30, "1.5 eV": 25, "2 eV": 18, "3 eV": 14, "5 eV": 5.9}, "plasmonic_quality_−ε1/ε2_at_633_nm": 0.18, "colour_CIELAB": {"L*": 79, "a*": 2, "b*": 6, "C*": 6}, "sunlight_absorbed_by_an_opaque_piece_percent": 39, "daylight_through_a_10_nm_film_percent": 27, "width_of_hyperbolic_range_eV": 0.0, "absorption_of_a_small_sphere_in_water_um2_per_um3": {"400 to 700 nm": 18, "700 to 1350 nm": 4.6}, "mean_interband_ε2_from_800_to_2500_nm": 38}, "ground_state": {"method": "r²SCAN", "program": "dft", "energy_above_hull_meV_per_atom": 27, "magnetic_order": "none"}, "notes_on_the_results": {"notes": ["The free electrons' plasma energy is 3.86 eV (2.7 across c and 5.5 along c). The plasmon is given for light polarised along c, where the crystal conducts best. That polarisation's ε₁ first rises through zero at 2.60 eV, but with an ε₂ of 9.9 that is too damped to count as a plasmon. The lowest zero that is sharp, or has little loss, is the plasmon at 15.46 eV.", "For light polarised along c, the ε₂ of the transitions between bands is already over 1 at 0.3 eV, the lowest energy that is looked at, so no onset is given. A clear window, in which it stays under 1 just above the plasmon, is looked for only where the plasmon lies under 5 eV.", "At 633 nm, depending on the polarisation, it reflects 57% across c and 59% along c, a contrast of 2 points.", "The absorption of a small sphere of it in water has no strong, clear peak between 0.5 and 5 eV, but rises to 88 μm² per μm³ by 5 eV. The sphere's plasmon needs ε₁ near −3.5 and a small ε₂.", "From 0.69 eV to 1.42 eV, ε₁ is negative for one polarisation and positive for another, and that is the widest of several such stretches. But to count as hyperbolic it has to be larger in size than ε₂ in both, and no such range is 0.05 eV wide. Within that stretch it comes nearest at 1.16 eV, where ε is 4.7 + 35i across c and −30 + 23i along c."]}, "run_times": {"this_property": ["r²SCAN single point with independent-particle optics (21 atoms, 275 k-points, 243 bands, k·p interpolation between the k-points): 79 s on 16 vCPUs (AMD EPYC)."]}}